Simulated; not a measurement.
{"formula": "V3W3Al", "space_group": "P-1", "property": "plasma frequency and Fermi velocity", "method": {"name": "r²SCAN", "program": "The DFT code and BoltzTraP2 26.3.1", "known_error": "In our tests on 28 metals, its plasma frequencies missed the measured ones by 13% in the median and were mostly too high, most of all in the magnets Fe and FeSn, at 1.7 and 2.6 times the measured."}, "notes": ["BoltzTraP2 interpolated the bands from 3954 irreducible k-points. The sums over the Fermi surface are at 300 K, without spin–orbit coupling. The plasma frequency is Drude's, unscreened. All electrons are taken to have one mean free path λ, which isn't calculated. Correlations that make electrons heavier are left out.", "These are the figures of the magnetic order that is given, and can change much with that order."], "caution": "The crystal's structure or ground state is in some doubt; see the notes after the results.", "structure": {"cell": {"a": 5.091, "b": 6.738, "c": 6.745, "alpha": 99.08, "beta": 101.98, "gamma": 110.57}, "sites": [["V", "2i", 0.0839, 0.4662, 0.3215], ["V", "2i", 0.2135, 0.4005, 0.961], ["V", "2i", 0.3415, 0.8109, 0.108], ["W", "2i", 0.0915, 0.9686, 0.8297], ["W", "2i", 0.2117, 0.8915, 0.4577], ["W", "2i", 0.3563, 0.324, 0.6083], ["Al", "2i", 0.4989, 0.2447, 0.2401]], "relaxed_in": "r²SCAN", "starting_structure": "a calculated one from the Alexandria database"}, "values": {"plasma_frequency_eV": 2.55, "rms_fermi_velocity_1e5_m_per_s": 2.11, "resistivity_times_mean_free_path_1e-16_ohm_m2": 17.5, "lowest_plasma_frequency_eV": 2.29, "highest_plasma_frequency_eV": 2.81, "resistivity_times_mean_free_path_along_best_axis_1e-16_ohm_m2": 14.9, "resistivity_times_mean_free_path_along_worst_axis_1e-16_ohm_m2": 20.5}, "ground_state": {"method": "r²SCAN", "program": "dft", "energy_above_hull_meV_per_atom": 111, "magnetic_order": "antiferromagnetic", "kind_of_order_is_decided_in_this_method": false}, "notes_on_the_results": {"notes": ["The plasma frequency is 2.81 eV at 25° from the normal to the bc plane, 2.51 at 20° from [011] and 2.29 at 18° from [110], with a root mean square of 2.55. On their own k-mesh, these sums have 0.82 states per eV and atom at the Fermi level.", "The resistivity times λ is 14.9 × 10⁻¹⁶ Ω m² at 18° from a, 18.0 at 17° from [011] and 20.5 at 23° from [01−1], with a harmonic mean of 17.5.", "The remaining notes are on the crystal's structure and ground state.", "The magnetic order is undecided, since the lowest states are too close to rank with confidence. DFT often gives a metal weak moments that the real one lacks, so this one's may not be real."]}, "run_times": {"this_property": ["r²SCAN single point with band energies, 15 runs (14 atoms, 480 k-points, spin-polarised): from 2.4 min (bands at 190 k-points) to 5.9 min (bands at 565 k-points) on 16 vCPUs (Intel Xeon), summing to 61 min.", "BoltzTraP2, band interpolation and Boltzmann transport, 3 runs (14 atoms, 18 bands): from 5 s (190 irreducible k-points) to 11 s (1,516 irreducible k-points) on 4 vCPUs (Intel Xeon), summing to 22 s.", "BoltzTraP2, band interpolation and Boltzmann transport (14 atoms, 18 bands, 3,954 irreducible k-points): 36 s on 32 vCPUs (AMD EPYC).", "Together these used 17 vCPU-hours."]}}